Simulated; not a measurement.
{"material": "amorphous Al₁O₀.₃₃N₀.₇₈ on 4H-SiC", "family": "amorphous insulators on GaN and silicon carbide", "design": {"channel": "4H-SiC", "host": "Al", "guest": null, "share": 0.4, "nitrogen": 0.7}, "what": "one periodic stack of amorphous Al₁O₀.₃₃N₀.₇₈ and 4H-SiC(0001), with two interfaces", "formula": "Al63C120H24N55O24Si120", "method": "Quenched from the melt with the learned potential PET-MAD, and partly relaxed in r²SCAN with the channel's inner planes held. The barriers use this stack's line-up, HSE06 edges for the channel, and dielectric-dependent PBE0 edges for the vibrating glass. The channel is two mirrored halves, whose backs are capped with hydrogen and face each other across a gap.", "check_against_measurements": {"summary": "Barriers for holes were compared with 18 photoemission values from three groups, mostly of simple oxides on GaN. A change of insulator within one group's values was 0.63 eV off, against 1.03 eV for predicting no change, but among the metal oxides alone it was hardly better than predicting no change. Barriers for electrons failed the same check (1.6 eV off, no better than no change), and oxynitrides, the interface's own dipole and the other properties are unchecked.", "properties": {"barrier for holes": {"bar": "missed, with an error in a change of 0.63 eV, where 0.5 was allowed and predicting no change gives 1.03", "least_change_taken_as_resolved": "0.65 eV"}}, "failed": {"barrier for electrons": "an error in a change of 1.63 eV, against a bar of 0.50 and 1.60 for predicting no change"}}, "known_limit": "Against 12 measured cases on GaN and SiC, ten of this method's conduction edges were within about 0.8 eV, as often high as low. MgO's was about 3 eV too low, and that of an oxide of Al and Ti 1.5 eV too high. So a change in the barrier for electrons between insulators was no better than predicting none.", "caveats": ["By our own rule, a cell is partly crystallised if its cations' strongest Bragg peak is over half a perfect crystal's. Glassy ones have 0.15 to 0.4 of it, and some lie between.", "The hybrid's gaps of these glasses can miss those of real films by about 2 eV either way. Silica's is 9.9 eV against a measured 8.9 (Afanas'ev and Stesmans, 2000), and MgO's barriers on GaN are 2.3 eV for holes and 0.1 for electrons, against a measured 1.2 and 2.8 (Supardan and colleagues, 2019)."], "quench_ps": 13.8, "partly_crystallised": false, "strongest_bragg_peak_of_the_cations": 0.352, "barriers_ev": {"electrons": 1.019, "holes": 0.206}, "r2scan_gap_at_one_k_point_ev": 0.527, "largest_force_left_ev_angstrom": 0.034, "structure_from_learned_potential": {"lattice_angstrom": [[9.228, 5.328, 0.0], [-9.228, 5.328, 0.0], [0.0, 0.0, 46.69]], "sites_fractional": [["Si", 0.9988, 0.4958, 0.588], ["Si", 0.1644, 0.832, 0.5877], ["Si", 0.0012, 0.9993, 0.5867], ["Si", 0.1653, 0.3326, 0.5894], ["Si", 0.3349, 0.6648, 0.588], ["Si", 0.3299, 0.1692, 0.5853], ["Si", 0.5033, 0.5007, 0.5881], ["Si", 0.6686, 0.8299, 0.587], ["Si", 0.4941, 0.9978, 0.584], ["Si", 0.6639, 0.3256, 0.5872], ["Si", 0.8351, 0.6651, 0.5865], ["Si", 0.8287, 0.1606, 0.5876], ["C", 0.1667, 0.6638, 0.5753], ["C", 0.3278, 0.9988, 0.5724], ["C", 0.1642, 0.1689, 0.5731], ["C", 0.3338, 0.4989, 0.5751], ["C", 0.4989, 0.8303, 0.5741], ["C", 0.5015, 0.334, 0.5735], ["C", 0.6674, 0.6642, 0.5732], ["C", 0.8327, 0.9975, 0.5734], ["C", 0.6645, 0.1626, 0.5728], ["C", 0.8331, 0.4952, 0.5744], ["C", 0.0002, 0.8317, 0.5731], ["C", 0.9985, 0.3308, 0.5749], ["Si", 0.1665, 0.6659, 0.5335], ["Si", 0.3316, 0.9998, 0.5325], ["Si", 0.1659, 0.1674, 0.533], ["Si", 0.3333, 0.4996, 0.5336], ["Si", 0.4997, 0.8322, 0.533], ["Si", 0.5006, 0.334, 0.533], ["Si", 0.6668, 0.6662, 0.533], ["Si", 0.8333, 0.9995, 0.5332], ["Si", 0.6666, 0.1664, 0.5326], ["Si", 0.8333, 0.4989, 0.5333], ["Si", 0.0001, 0.8334, 0.533], ["Si", 1.0, 0.3328, 0.5336], ["C", 0.1667, 0.5, 0.5196], ["C", 0.3333, 0.8333, 0.5196], ["C", 0.1667, 1.0, 0.5196], ["C", 0.3333, 0.3333, 0.5196], ["C", 0.5, 0.6667, 0.5196], ["C", 0.5, 0.1667, 0.5196], ["C", 0.6667, 0.5, 0.5196], ["C", 0.8333, 0.8333, 0.5196], ["C", 0.6667, 1.0, 0.5196], ["C", 0.8333, 0.3333, 0.5196], ["C", 0.0, 0.6667, 0.5196], ["C", 0.0, 0.1667, 0.5196], ["Si", 0.1667, 0.5, 0.4791], ["Si", 0.3333, 0.8333, 0.4791], ["Si", 0.1667, 1.0, 0.4791], ["Si", 0.3333, 0.3333, 0.4791], ["Si", 0.5, 0.6667, 0.4791], ["Si", 0.5, 0.1667, 0.4791], ["Si", 0.6667, 0.5, 0.4791], ["Si", 0.8333, 0.8333, 0.4791], ["Si", 0.6667, 1.0, 0.4791], ["Si", 0.8333, 0.3333, 0.4791], ["Si", 0.0, 0.6667, 0.4791], ["Si", 0.0, 0.1667, 0.4791], ["C", 0.1667, 0.6667, 0.4656], ["C", 0.3333, 0.0, 0.4656], ["C", 0.1667, 0.1667, 0.4656], ["C", 0.3333, 0.5, 0.4656], ["C", 0.5, 0.8333, 0.4656], ["C", 0.5, 0.3333, 0.4656], ["C", 0.6667, 0.6667, 0.4656], ["C", 0.8333, 0.0, 0.4656], ["C", 0.6667, 0.1667, 0.4656], ["C", 0.8333, 0.5, 0.4656], ["C", 0.0, 0.8333, 0.4656], ["C", 0.0, 0.3333, 0.4656], ["Si", 0.1667, 0.6667, 0.4251], ["Si", 0.3333, 0.0, 0.4251], ["Si", 0.1667, 0.1667, 0.4251], ["Si", 0.3333, 0.5, 0.4251], ["Si", 0.5, 0.8333, 0.4251], ["Si", 0.5, 0.3333, 0.4251], ["Si", 0.6667, 0.6667, 0.4251], ["Si", 0.8333, 0.0, 0.4251], ["Si", 0.6667, 0.1667, 0.4251], ["Si", 0.8333, 0.5, 0.4251], ["Si", 0.0, 0.8333, 0.4251], ["Si", 0.0, 0.3333, 0.4251], ["C", 1.0, 0.5, 0.4118], ["C", 0.1667, 0.8333, 0.4118], ["C", 0.0, 0.0, 0.4118], ["C", 0.1667, 0.3333, 0.4118], ["C", 0.3333, 0.6667, 0.4118], ["C", 0.3333, 0.1667, 0.4118], ["C", 0.5, 0.5, 0.4118], ["C", 0.6667, 0.8333, 0.4118], ["C", 0.5, 1.0, 0.4118], ["C", 0.6667, 0.3333, 0.4118], ["C", 0.8333, 0.6667, 0.4118], ["C", 0.8333, 0.1667, 0.4118], ["Si", 1.0, 0.5, 0.3712], ["Si", 0.1667, 0.8333, 0.3712], ["Si", 0.0, 0.0, 0.3712], ["Si", 0.1667, 0.3333, 0.3712], ["Si", 0.3333, 0.6667, 0.3712], ["Si", 0.3333, 0.1667, 0.3712], ["Si", 0.5, 0.5, 0.3712], ["Si", 0.6667, 0.8333, 0.3712], ["Si", 0.5, 1.0, 0.3712], ["Si", 0.6667, 0.3333, 0.3712], ["Si", 0.8333, 0.6667, 0.3712], ["Si", 0.8333, 0.1667, 0.3712], ["C", 0.1667, 0.6667, 0.3577], ["C", 0.3333, 0.0, 0.3577], ["C", 0.1667, 0.1667, 0.3577], ["C", 0.3333, 0.5, 0.3577], ["C", 0.5, 0.8333, 0.3577], ["C", 0.5, 0.3333, 0.3577], ["C", 0.6667, 0.6667, 0.3577], ["C", 0.8333, 0.0, 0.3577], ["C", 0.6667, 0.1667, 0.3577], ["C", 0.8333, 0.5, 0.3577], ["C", 0.0, 0.8333, 0.3577], ["C", 0.0, 0.3333, 0.3577], ["H", 0.1667, 0.6667, 0.3348], ["H", 0.3333, 0.0, 0.3348], ["H", 0.1667, 0.1667, 0.3348], ["H", 0.3333, 0.5, 0.3348], ["H", 0.5, 0.8333, 0.3348], ["H", 0.5, 0.3333, 0.3348], ["H", 0.6667, 0.6667, 0.3348], ["H", 0.8333, 0.0, 0.3348], ["H", 0.6667, 0.1667, 0.3348], ["H", 0.8333, 0.5, 0.3348], ["H", 0.0, 0.8333, 0.3348], ["H", 0.0, 0.3333, 0.3348], ["Si", 0.0034, 0.5142, 0.9999], ["Si", 0.1766, 0.8411, 0.0013], ["Si", 0.002, 0.0071, 0.0076], ["Si", 0.1646, 0.3411, 0.9988], ["Si", 0.3391, 0.6754, 0.996], ["Si", 0.3382, 0.1709, 0.9996], ["Si", 0.5017, 0.5076, 0.9979], ["Si", 0.6737, 0.8419, 0.9981], ["Si", 0.5072, 0.0092, 1.0], ["Si", 0.6692, 0.3454, 0.0005], ["Si", 0.8326, 0.6712, 0.002], ["Si", 0.8368, 0.1832, 0.9981], ["C", 0.1739, 0.6743, 0.0132], ["C", 0.3382, 0.007, 0.0141], ["C", 0.1703, 0.1739, 0.0127], ["C", 0.3344, 0.5066, 0.0116], ["C", 0.5043, 0.8382, 0.012], ["C", 0.4993, 0.34, 0.0134], ["C", 0.6676, 0.6731, 0.0131], ["C", 0.8365, 0.0109, 0.0128], ["C", 0.6707, 0.1763, 0.0138], ["C", 0.8367, 0.5088, 0.0147], ["C", 0.004, 0.8393, 0.0131], ["C", 0.0021, 0.3436, 0.013], ["Si", 0.169, 0.6675, 0.0537], ["Si", 0.3351, 0.0014, 0.0542], ["Si", 0.1683, 0.169, 0.0545], ["Si", 0.3336, 0.502, 0.0529], ["Si", 0.5, 0.833, 0.053], ["Si", 0.4999, 0.3345, 0.0536], ["Si", 0.6654, 0.6668, 0.0537], ["Si", 0.8326, 0.002, 0.0543], ["Si", 0.6676, 0.1684, 0.0538], ["Si", 0.8335, 0.5006, 0.0544], ["Si", 0.0006, 0.8334, 0.0549], ["Si", 0.0001, 0.3355, 0.0535], ["C", 0.1667, 0.5, 0.0673], ["C", 0.3333, 0.8333, 0.0673], ["C", 0.1667, 1.0, 0.0673], ["C", 0.3333, 0.3333, 0.0673], ["C", 0.5, 0.6667, 0.0673], ["C", 0.5, 0.1667, 0.0673], ["C", 0.6667, 0.5, 0.0673], ["C", 0.8333, 0.8333, 0.0673], ["C", 0.6667, 1.0, 0.0673], ["C", 0.8333, 0.3333, 0.0673], ["C", 0.0, 0.6667, 0.0673], ["C", 0.0, 0.1667, 0.0673], ["Si", 0.1667, 0.5, 0.1079], ["Si", 0.3333, 0.8333, 0.1079], ["Si", 0.1667, 1.0, 0.1079], ["Si", 0.3333, 0.3333, 0.1079], ["Si", 0.5, 0.6667, 0.1079], ["Si", 0.5, 0.1667, 0.1079], ["Si", 0.6667, 0.5, 0.1079], ["Si", 0.8333, 0.8333, 0.1079], ["Si", 0.6667, 1.0, 0.1079], ["Si", 0.8333, 0.3333, 0.1079], ["Si", 0.0, 0.6667, 0.1079], ["Si", 0.0, 0.1667, 0.1079], ["C", 0.1667, 0.6667, 0.1214], ["C", 0.3333, 0.0, 0.1214], ["C", 0.1667, 0.1667, 0.1214], ["C", 0.3333, 0.5, 0.1214], ["C", 0.5, 0.8333, 0.1214], ["C", 0.5, 0.3333, 0.1214], ["C", 0.6667, 0.6667, 0.1214], ["C", 0.8333, 0.0, 0.1214], ["C", 0.6667, 0.1667, 0.1214], ["C", 0.8333, 0.5, 0.1214], ["C", 0.0, 0.8333, 0.1214], ["C", 0.0, 0.3333, 0.1214], ["Si", 0.1667, 0.6667, 0.1618], ["Si", 0.3333, 0.0, 0.1618], ["Si", 0.1667, 0.1667, 0.1618], ["Si", 0.3333, 0.5, 0.1618], ["Si", 0.5, 0.8333, 0.1618], ["Si", 0.5, 0.3333, 0.1618], ["Si", 0.6667, 0.6667, 0.1618], ["Si", 0.8333, 0.0, 0.1618], ["Si", 0.6667, 0.1667, 0.1618], ["Si", 0.8333, 0.5, 0.1618], ["Si", 0.0, 0.8333, 0.1618], ["Si", 0.0, 0.3333, 0.1618], ["C", 1.0, 0.5, 0.1751], ["C", 0.1667, 0.8333, 0.1751], ["C", 0.0, 0.0, 0.1751], ["C", 0.1667, 0.3333, 0.1751], ["C", 0.3333, 0.6667, 0.1751], ["C", 0.3333, 0.1667, 0.1751], ["C", 0.5, 0.5, 0.1751], ["C", 0.6667, 0.8333, 0.1751], ["C", 0.5, 1.0, 0.1751], ["C", 0.6667, 0.3333, 0.1751], ["C", 0.8333, 0.6667, 0.1751], ["C", 0.8333, 0.1667, 0.1751], ["Si", 1.0, 0.5, 0.2157], ["Si", 0.1667, 0.8333, 0.2157], ["Si", 0.0, 0.0, 0.2157], ["Si", 0.1667, 0.3333, 0.2157], ["Si", 0.3333, 0.6667, 0.2157], ["Si", 0.3333, 0.1667, 0.2157], ["Si", 0.5, 0.5, 0.2157], ["Si", 0.6667, 0.8333, 0.2157], ["Si", 0.5, 1.0, 0.2157], ["Si", 0.6667, 0.3333, 0.2157], ["Si", 0.8333, 0.6667, 0.2157], ["Si", 0.8333, 0.1667, 0.2157], ["C", 0.1667, 0.6667, 0.2292], ["C", 0.3333, 0.0, 0.2292], ["C", 0.1667, 0.1667, 0.2292], ["C", 0.3333, 0.5, 0.2292], ["C", 0.5, 0.8333, 0.2292], ["C", 0.5, 0.3333, 0.2292], ["C", 0.6667, 0.6667, 0.2292], ["C", 0.8333, 0.0, 0.2292], ["C", 0.6667, 0.1667, 0.2292], ["C", 0.8333, 0.5, 0.2292], ["C", 0.0, 0.8333, 0.2292], ["C", 0.0, 0.3333, 0.2292], ["H", 0.1667, 0.6667, 0.2521], ["H", 0.3333, 0.0, 0.2521], ["H", 0.1667, 0.1667, 0.2521], ["H", 0.3333, 0.5, 0.2521], ["H", 0.5, 0.8333, 0.2521], ["H", 0.5, 0.3333, 0.2521], ["H", 0.6667, 0.6667, 0.2521], ["H", 0.8333, 0.0, 0.2521], ["H", 0.6667, 0.1667, 0.2521], ["H", 0.8333, 0.5, 0.2521], ["H", 0.0, 0.8333, 0.2521], ["H", 0.0, 0.3333, 0.2521], ["O", 0.7288, 0.9948, 0.7158], ["Al", 0.5944, 0.2462, 0.7884], ["Al", 0.7197, 0.3921, 0.8941], ["Al", 0.1313, 0.1575, 0.7974], ["N", 0.5519, 0.6779, 0.6828], ["O", 0.2969, 0.2981, 0.9142], ["N", 0.0251, 0.8593, 0.9267], ["N", 0.6391, 0.2195, 0.9153], ["Al", 0.0259, 0.4037, 0.8115], ["Al", 0.8467, 0.6266, 0.7002], ["O", 0.0004, 0.4935, 0.6258], ["N", 0.0047, 0.5309, 0.9631], ["N", 0.1468, 0.5025, 0.8428], ["N", 0.4386, 0.4859, 0.8114], ["Al", 0.2141, 0.9914, 0.9415], ["Al", 0.3429, 0.339, 0.6424], ["N", 0.2881, 0.2935, 0.8538], ["O", 0.9917, 0.5121, 0.7894], ["N", 0.1624, 0.3399, 0.9617], ["Al", 0.4751, 0.582, 0.774], ["N", 0.9311, 0.2732, 0.673], ["N", 0.6709, 0.361, 0.9643], ["Al", 0.1744, 0.5062, 0.6482], ["N", 0.5472, 0.3217, 0.758], ["Al", 0.4429, 0.5008, 0.7011], ["Al", 0.0929, 0.2978, 0.6935], ["Al", 0.9931, 0.2288, 0.9355], ["N", 0.7498, 0.6935, 0.8446], ["N", 0.6939, 0.8585, 0.962], ["Al", 0.331, 0.3381, 0.9493], ["N", 0.6102, 0.3406, 0.8217], ["N", 0.3328, 0.1015, 0.7252], ["Al", 0.5224, 0.1525, 0.7399], ["N", 0.2697, 0.1076, 0.8137], ["Al", 0.8116, 0.1846, 0.7073], ["N", 0.5683, 0.0803, 0.772], ["Al", 0.1618, 0.6975, 0.8436], ["N", 0.686, 0.6957, 0.9161], ["N", 0.1269, 0.1395, 0.6773], ["O", 0.5821, 0.0877, 0.8583], ["N", 0.837, 0.1978, 0.9613], ["Al", 0.3374, 0.8527, 0.6459], ["N", 0.4428, 0.3375, 0.6776], ["N", 0.336, 0.1677, 0.9619], ["Al", 0.6829, 0.4935, 0.6391], ["N", 0.7911, 0.4773, 0.6703], ["Al", 0.5488, 0.729, 0.9364], ["Al", 0.46, 0.0039, 0.6926], ["N", 0.5335, 0.9267, 0.6656], ["Al", 0.5078, 0.9468, 0.8327], ["O", 0.8336, 0.6723, 0.9665], ["Al", 0.8496, 0.8671, 0.9292], ["N", 0.8379, 0.6621, 0.6234], ["N", 0.6711, 0.8228, 0.624], ["N", 0.9989, 0.2506, 0.7288], ["N", 0.5134, 0.0185, 0.9637], ["Al", 0.0039, 0.6843, 0.6476], ["Al", 0.1591, 0.102, 0.8483], ["Al", 0.5275, 0.1885, 0.948], ["N", 0.3291, 0.1764, 0.6222], ["N", 0.4826, 0.756, 0.7679], ["Al", 0.1564, 0.4044, 0.7508], ["N", 0.6577, 0.3133, 0.6252], ["Al", 0.3957, 0.3825, 0.885], ["Al", 0.4767, 0.1517, 0.637], ["O", 0.5843, 0.4389, 0.8868], ["Al", 0.0283, 0.4809, 0.8799], ["Al", 0.9403, 0.8361, 0.8394], ["Al", 0.3877, 0.8634, 0.9391], ["Al", 0.9615, 0.079, 0.7465], ["Al", 0.3307, 0.7715, 0.7521], ["O", 0.3413, 0.6666, 0.6261], ["N", 0.5088, 0.5037, 0.6263], ["N", 0.3928, 0.8311, 0.7139], ["Al", 0.968, 0.9581, 0.6898], ["O", 0.0802, 0.9414, 0.8683], ["O", 0.652, 0.9474, 0.8157], ["N", 0.8237, 0.1579, 0.6244], ["N", 0.166, 0.8326, 0.625], ["O", 0.1671, 0.6686, 0.667], ["N", 0.3579, 0.4427, 0.7419], ["Al", 0.2415, 0.639, 0.7024], ["N", 0.549, 0.8955, 0.9162], ["O", 0.8408, 0.9741, 0.6654], ["O", 0.9798, 0.9393, 0.7268], ["N", 0.2499, 0.4798, 0.6838], ["N", 0.1891, 0.8357, 0.7653], ["N", 0.112, 0.6817, 0.882], ["Al", 0.1754, 0.0068, 0.6397], ["Al", 0.1357, 0.8516, 0.8936], ["Al", 0.7003, 0.5159, 0.75], ["N", 0.9884, 0.0406, 0.8252], ["O", 0.8895, 0.0477, 0.9233], ["O", 0.6421, 0.5183, 0.7132], ["Al", 0.8336, 0.3646, 0.9435], ["Al", 0.8409, 0.0678, 0.8127], ["N", 0.0263, 0.3954, 0.916], ["Al", 0.302, 0.1518, 0.6893], ["N", 0.3368, 0.6783, 0.9567], ["Al", 0.6962, 0.986, 0.6444], ["N", 0.3401, 0.0265, 0.6658], ["O", 0.6628, 0.6068, 0.7778], ["Al", 0.1576, 0.9699, 0.7447], ["N", 0.9469, 0.7892, 0.6738], ["O", 0.4449, 0.5648, 0.8726], ["Al", 0.7262, 0.2733, 0.8423], ["O", 0.1819, 0.8428, 0.9661], ["N", 0.174, 0.5834, 0.7402], ["Al", 0.4112, 0.2968, 0.8239], ["O", 0.4751, 0.9992, 0.619], ["N", 0.1687, 0.3397, 0.6276], ["Al", 0.6248, 0.9407, 0.7754], ["Al", 0.5187, 0.6729, 0.6445], ["Al", 0.0394, 0.6241, 0.7591], ["N", 0.6263, 0.1927, 0.7053], ["Al", 0.5707, 0.843, 0.6993], ["O", 0.8224, 0.5237, 0.9229], ["Al", 0.8376, 0.3331, 0.6465], ["O", 0.8264, 0.0271, 0.7743], ["N", 0.3238, 0.8437, 0.8266], ["O", 0.8491, 0.2385, 0.8199], ["Al", 0.6237, 0.362, 0.6927], ["Al", 0.9901, 0.1578, 0.6444], ["O", 0.0555, 0.7808, 0.823], ["N", 0.1521, 0.1291, 0.7607], ["Al", 0.6783, 0.5432, 0.9436], ["N", 0.8409, 0.3988, 0.8676], ["Al", 0.3157, 0.4838, 0.842], ["Al", 0.9786, 0.678, 0.944], ["Al", 0.3479, 0.2649, 0.7489], ["Al", 0.6457, 0.5597, 0.816], ["Al", 0.2228, 0.907, 0.8043], ["Al", 0.1539, 0.5081, 0.9454], ["N", 0.8869, 0.5968, 0.7368], ["O", 0.1138, 0.325, 0.7896], ["N", 0.3243, 0.9645, 0.9132], ["N", 0.0074, 0.0002, 0.6236], ["Al", 0.5276, 0.0424, 0.8966], ["Al", 0.8472, 0.8312, 0.6409], ["Al", 0.692, 0.0196, 0.944], ["Al", 0.6409, 0.6332, 0.8778], ["N", 0.5014, 0.5092, 0.9604]]}, "structure_after_r2scan": {"lattice_angstrom": [[9.228, 5.328, 0.0], [-9.228, 5.328, 0.0], [0.0, 0.0, 46.69]], "sites_fractional": [["Si", 0.9967, 0.4928, 0.588], ["Si", 0.1631, 0.8287, 0.5876], ["Si", 0.9997, 0.9959, 0.5868], ["Si", 0.1635, 0.3295, 0.5894], ["Si", 0.3333, 0.6622, 0.5878], ["Si", 0.3285, 0.1661, 0.5853], ["Si", 0.5014, 0.4975, 0.5881], ["Si", 0.6673, 0.8271, 0.587], ["Si", 0.493, 0.9954, 0.584], ["Si", 0.662, 0.3224, 0.5871], ["Si", 0.8331, 0.6615, 0.5866], ["Si", 0.8268, 0.1571, 0.5877], ["C", 0.1651, 0.6609, 0.5752], ["C", 0.327, 0.9963, 0.5723], ["C", 0.1628, 0.1659, 0.5731], ["C", 0.3323, 0.4963, 0.575], ["C", 0.4979, 0.8284, 0.574], ["C", 0.4998, 0.3313, 0.5734], ["C", 0.6658, 0.6615, 0.5732], ["C", 0.8317, 0.9949, 0.5734], ["C", 0.6633, 0.1601, 0.5727], ["C", 0.8313, 0.4926, 0.5742], ["C", 0.9986, 0.8286, 0.5731], ["C", 0.9967, 0.3281, 0.5749], ["Si", 0.1663, 0.6654, 0.5336], ["Si", 0.3313, 0.9993, 0.5325], ["Si", 0.1656, 0.1669, 0.5331], ["Si", 0.3331, 0.4991, 0.5337], ["Si", 0.4996, 0.832, 0.5331], ["Si", 0.5004, 0.3335, 0.5331], ["Si", 0.6666, 0.6657, 0.5331], ["Si", 0.8332, 0.9991, 0.5332], ["Si", 0.6665, 0.166, 0.5327], ["Si", 0.833, 0.4984, 0.5333], ["Si", 0.9999, 0.8328, 0.5331], ["Si", 0.9996, 0.3323, 0.5337], ["C", 0.1667, 0.5, 0.5196], ["C", 0.3333, 0.8333, 0.5196], ["C", 0.1667, 1.0, 0.5196], ["C", 0.3333, 0.3333, 0.5196], ["C", 0.5, 0.6667, 0.5196], ["C", 0.5, 0.1667, 0.5196], ["C", 0.6667, 0.5, 0.5196], ["C", 0.8333, 0.8333, 0.5196], ["C", 0.6667, 1.0, 0.5196], ["C", 0.8333, 0.3333, 0.5196], ["C", 0.0, 0.6667, 0.5196], ["C", 0.0, 0.1667, 0.5196], ["Si", 0.1667, 0.5, 0.4791], ["Si", 0.3333, 0.8333, 0.4791], ["Si", 0.1667, 1.0, 0.4791], ["Si", 0.3333, 0.3333, 0.4791], ["Si", 0.5, 0.6667, 0.4791], ["Si", 0.5, 0.1667, 0.4791], ["Si", 0.6667, 0.5, 0.4791], ["Si", 0.8333, 0.8333, 0.4791], ["Si", 0.6667, 1.0, 0.4791], ["Si", 0.8333, 0.3333, 0.4791], ["Si", 0.0, 0.6667, 0.4791], ["Si", 0.0, 0.1667, 0.4791], ["C", 0.1667, 0.6667, 0.4656], ["C", 0.3333, 0.0, 0.4656], ["C", 0.1667, 0.1667, 0.4656], ["C", 0.3333, 0.5, 0.4656], ["C", 0.5, 0.8333, 0.4656], ["C", 0.5, 0.3333, 0.4656], ["C", 0.6667, 0.6667, 0.4656], ["C", 0.8333, 0.0, 0.4656], ["C", 0.6667, 0.1667, 0.4656], ["C", 0.8333, 0.5, 0.4656], ["C", 0.0, 0.8333, 0.4656], ["C", 0.0, 0.3333, 0.4656], ["Si", 0.1667, 0.6667, 0.4251], ["Si", 0.3333, 0.0, 0.4251], ["Si", 0.1667, 0.1667, 0.4251], ["Si", 0.3333, 0.5, 0.4251], ["Si", 0.5, 0.8333, 0.4251], ["Si", 0.5, 0.3333, 0.4251], ["Si", 0.6667, 0.6667, 0.4251], ["Si", 0.8333, 0.0, 0.4251], ["Si", 0.6667, 0.1667, 0.4251], ["Si", 0.8333, 0.5, 0.4251], ["Si", 0.0, 0.8333, 0.4251], ["Si", 0.0, 0.3333, 0.4251], ["C", 1.0, 0.5, 0.4118], ["C", 0.1667, 0.8333, 0.4118], ["C", 0.0, 0.0, 0.4118], ["C", 0.1667, 0.3333, 0.4118], ["C", 0.3333, 0.6667, 0.4118], ["C", 0.3333, 0.1667, 0.4118], ["C", 0.5, 0.5, 0.4118], ["C", 0.6667, 0.8333, 0.4118], ["C", 0.5, 1.0, 0.4118], ["C", 0.6667, 0.3333, 0.4118], ["C", 0.8333, 0.6667, 0.4118], ["C", 0.8333, 0.1667, 0.4118], ["Si", 1.0, 0.5, 0.3712], ["Si", 0.1667, 0.8333, 0.3712], ["Si", 0.0, 0.0, 0.3712], ["Si", 0.1667, 0.3333, 0.3712], ["Si", 0.3333, 0.6667, 0.3712], ["Si", 0.3333, 0.1667, 0.3712], ["Si", 0.5, 0.5, 0.3712], ["Si", 0.6667, 0.8333, 0.3712], ["Si", 0.5, 1.0, 0.3712], ["Si", 0.6667, 0.3333, 0.3712], ["Si", 0.8333, 0.6667, 0.3712], ["Si", 0.8333, 0.1667, 0.3712], ["C", 0.1667, 0.6667, 0.3577], ["C", 0.3333, 0.0, 0.3577], ["C", 0.1667, 0.1667, 0.3577], ["C", 0.3333, 0.5, 0.3577], ["C", 0.5, 0.8333, 0.3577], ["C", 0.5, 0.3333, 0.3577], ["C", 0.6667, 0.6667, 0.3577], ["C", 0.8333, 0.0, 0.3577], ["C", 0.6667, 0.1667, 0.3577], ["C", 0.8333, 0.5, 0.3577], ["C", 0.0, 0.8333, 0.3577], ["C", 0.0, 0.3333, 0.3577], ["H", 0.1667, 0.6667, 0.3348], ["H", 0.3333, 0.0, 0.3348], ["H", 0.1667, 0.1667, 0.3348], ["H", 0.3333, 0.5, 0.3348], ["H", 0.5, 0.8333, 0.3348], ["H", 0.5, 0.3333, 0.3348], ["H", 0.6667, 0.6667, 0.3348], ["H", 0.8333, 0.0, 0.3348], ["H", 0.6667, 0.1667, 0.3348], ["H", 0.8333, 0.5, 0.3348], ["H", 0.0, 0.8333, 0.3348], ["H", 0.0, 0.3333, 0.3348], ["Si", 0.0018, 0.5106, 0.9997], ["Si", 0.1761, 0.8377, 0.0011], ["Si", 0.0005, 0.0036, 0.0072], ["Si", 0.1633, 0.3376, 0.9989], ["Si", 0.3373, 0.6711, 0.996], ["Si", 0.3365, 0.1665, 0.9995], ["Si", 0.5003, 0.5034, 0.9978], ["Si", 0.6723, 0.8378, 0.9981], ["Si", 0.5053, 0.0051, 0.0001], ["Si", 0.6676, 0.341, 0.0002], ["Si", 0.8308, 0.6669, 0.0016], ["Si", 0.8353, 0.1786, 0.9981], ["C", 0.1723, 0.6709, 0.0132], ["C", 0.337, 0.0037, 0.0143], ["C", 0.169, 0.1706, 0.0127], ["C", 0.3335, 0.5034, 0.0117], ["C", 0.503, 0.8349, 0.0122], ["C", 0.4983, 0.3364, 0.0134], ["C", 0.6666, 0.6695, 0.0131], ["C", 0.8352, 0.0073, 0.0129], ["C", 0.6695, 0.1727, 0.0137], ["C", 0.8352, 0.505, 0.0146], ["C", 0.0028, 0.8357, 0.0129], ["C", 0.0008, 0.3404, 0.013], ["Si", 0.1688, 0.6671, 0.0535], ["Si", 0.3349, 0.0009, 0.0541], ["Si", 0.1677, 0.1681, 0.0544], ["Si", 0.3335, 0.5015, 0.0528], ["Si", 0.4996, 0.8323, 0.0529], ["Si", 0.4996, 0.3337, 0.0535], ["Si", 0.6651, 0.666, 0.0535], ["Si", 0.8327, 0.0015, 0.0542], ["Si", 0.6674, 0.1681, 0.0536], ["Si", 0.8331, 0.4999, 0.0542], ["Si", 0.0004, 0.833, 0.0547], ["Si", 0.9998, 0.335, 0.0534], ["C", 0.1667, 0.5, 0.0673], ["C", 0.3333, 0.8333, 0.0673], ["C", 0.1667, 1.0, 0.0673], ["C", 0.3333, 0.3333, 0.0673], ["C", 0.5, 0.6667, 0.0673], ["C", 0.5, 0.1667, 0.0673], ["C", 0.6667, 0.5, 0.0673], ["C", 0.8333, 0.8333, 0.0673], ["C", 0.6667, 1.0, 0.0673], ["C", 0.8333, 0.3333, 0.0673], ["C", 0.0, 0.6667, 0.0673], ["C", 0.0, 0.1667, 0.0673], ["Si", 0.1667, 0.5, 0.1079], ["Si", 0.3333, 0.8333, 0.1079], ["Si", 0.1667, 1.0, 0.1079], ["Si", 0.3333, 0.3333, 0.1079], ["Si", 0.5, 0.6667, 0.1079], ["Si", 0.5, 0.1667, 0.1079], ["Si", 0.6667, 0.5, 0.1079], ["Si", 0.8333, 0.8333, 0.1079], ["Si", 0.6667, 1.0, 0.1079], ["Si", 0.8333, 0.3333, 0.1079], ["Si", 0.0, 0.6667, 0.1079], ["Si", 0.0, 0.1667, 0.1079], ["C", 0.1667, 0.6667, 0.1214], ["C", 0.3333, 0.0, 0.1214], ["C", 0.1667, 0.1667, 0.1214], ["C", 0.3333, 0.5, 0.1214], ["C", 0.5, 0.8333, 0.1214], ["C", 0.5, 0.3333, 0.1214], ["C", 0.6667, 0.6667, 0.1214], ["C", 0.8333, 0.0, 0.1214], ["C", 0.6667, 0.1667, 0.1214], ["C", 0.8333, 0.5, 0.1214], ["C", 0.0, 0.8333, 0.1214], ["C", 0.0, 0.3333, 0.1214], ["Si", 0.1667, 0.6667, 0.1618], ["Si", 0.3333, 0.0, 0.1618], ["Si", 0.1667, 0.1667, 0.1618], ["Si", 0.3333, 0.5, 0.1618], ["Si", 0.5, 0.8333, 0.1618], ["Si", 0.5, 0.3333, 0.1618], ["Si", 0.6667, 0.6667, 0.1618], ["Si", 0.8333, 0.0, 0.1618], ["Si", 0.6667, 0.1667, 0.1618], ["Si", 0.8333, 0.5, 0.1618], ["Si", 0.0, 0.8333, 0.1618], ["Si", 0.0, 0.3333, 0.1618], ["C", 1.0, 0.5, 0.1751], ["C", 0.1667, 0.8333, 0.1751], ["C", 0.0, 0.0, 0.1751], ["C", 0.1667, 0.3333, 0.1751], ["C", 0.3333, 0.6667, 0.1751], ["C", 0.3333, 0.1667, 0.1751], ["C", 0.5, 0.5, 0.1751], ["C", 0.6667, 0.8333, 0.1751], ["C", 0.5, 1.0, 0.1751], ["C", 0.6667, 0.3333, 0.1751], ["C", 0.8333, 0.6667, 0.1751], ["C", 0.8333, 0.1667, 0.1751], ["Si", 1.0, 0.5, 0.2157], ["Si", 0.1667, 0.8333, 0.2157], ["Si", 0.0, 0.0, 0.2157], ["Si", 0.1667, 0.3333, 0.2157], ["Si", 0.3333, 0.6667, 0.2157], ["Si", 0.3333, 0.1667, 0.2157], ["Si", 0.5, 0.5, 0.2157], ["Si", 0.6667, 0.8333, 0.2157], ["Si", 0.5, 1.0, 0.2157], ["Si", 0.6667, 0.3333, 0.2157], ["Si", 0.8333, 0.6667, 0.2157], ["Si", 0.8333, 0.1667, 0.2157], ["C", 0.1667, 0.6667, 0.2292], ["C", 0.3333, 0.0, 0.2292], ["C", 0.1667, 0.1667, 0.2292], ["C", 0.3333, 0.5, 0.2292], ["C", 0.5, 0.8333, 0.2292], ["C", 0.5, 0.3333, 0.2292], ["C", 0.6667, 0.6667, 0.2292], ["C", 0.8333, 0.0, 0.2292], ["C", 0.6667, 0.1667, 0.2292], ["C", 0.8333, 0.5, 0.2292], ["C", 0.0, 0.8333, 0.2292], ["C", 0.0, 0.3333, 0.2292], ["H", 0.1667, 0.6667, 0.2521], ["H", 0.3333, 0.0, 0.2521], ["H", 0.1667, 0.1667, 0.2521], ["H", 0.3333, 0.5, 0.2521], ["H", 0.5, 0.8333, 0.2521], ["H", 0.5, 0.3333, 0.2521], ["H", 0.6667, 0.6667, 0.2521], ["H", 0.8333, 0.0, 0.2521], ["H", 0.6667, 0.1667, 0.2521], ["H", 0.8333, 0.5, 0.2521], ["H", 0.0, 0.8333, 0.2521], ["H", 0.0, 0.3333, 0.2521], ["O", 0.7225, 0.9822, 0.7151], ["Al", 0.5898, 0.2317, 0.7882], ["Al", 0.7145, 0.3803, 0.894], ["Al", 0.1272, 0.1434, 0.7974], ["N", 0.5474, 0.6664, 0.6826], ["O", 0.2906, 0.2932, 0.9143], ["N", 0.0229, 0.8479, 0.9266], ["N", 0.6348, 0.2091, 0.9154], ["Al", 0.0203, 0.3898, 0.8113], ["Al", 0.8428, 0.6157, 0.7001], ["O", 0.9967, 0.4887, 0.6255], ["N", 0.0025, 0.5255, 0.9629], ["N", 0.1414, 0.4889, 0.8427], ["N", 0.4335, 0.47, 0.8112], ["Al", 0.2108, 0.9832, 0.9411], ["Al", 0.3402, 0.3336, 0.6425], ["N", 0.2827, 0.2793, 0.8538], ["O", 0.9846, 0.495, 0.7886], ["N", 0.16, 0.3341, 0.9619], ["Al", 0.4708, 0.5686, 0.7741], ["N", 0.9277, 0.2647, 0.6731], ["N", 0.6684, 0.3542, 0.964], ["Al", 0.1708, 0.4983, 0.6483], ["N", 0.5445, 0.309, 0.7578], ["Al", 0.4393, 0.4894, 0.7013], ["Al", 0.089, 0.2887, 0.6937], ["Al", 0.9921, 0.2201, 0.9358], ["N", 0.7449, 0.6776, 0.8446], ["N", 0.692, 0.853, 0.9621], ["Al", 0.3278, 0.332, 0.9493], ["N", 0.6049, 0.3251, 0.8217], ["N", 0.3291, 0.0902, 0.7252], ["Al", 0.5193, 0.1402, 0.7397], ["N", 0.2646, 0.0926, 0.8138], ["Al", 0.807, 0.1719, 0.7074], ["N", 0.5659, 0.0679, 0.7715], ["Al", 0.1586, 0.6837, 0.8436], ["N", 0.6831, 0.6878, 0.916], ["N", 0.1232, 0.1298, 0.6774], ["O", 0.5786, 0.0738, 0.8585], ["N", 0.8341, 0.1891, 0.9612], ["Al", 0.337, 0.8464, 0.6452], ["N", 0.4382, 0.3277, 0.6774], ["N", 0.3334, 0.1616, 0.9617], ["Al", 0.6797, 0.4877, 0.6394], ["N", 0.7862, 0.4669, 0.6704], ["Al", 0.5467, 0.7225, 0.9365], ["Al", 0.4557, 0.9926, 0.6923], ["N", 0.5285, 0.9146, 0.6651], ["Al", 0.5039, 0.9312, 0.8332], ["O", 0.83, 0.6639, 0.9662], ["Al", 0.8493, 0.8593, 0.9287], ["N", 0.8354, 0.6559, 0.6235], ["N", 0.67, 0.8176, 0.6239], ["N", 0.9935, 0.237, 0.7288], ["N", 0.5115, 0.013, 0.9638], ["Al", 0.0036, 0.6775, 0.6473], ["Al", 0.1537, 0.0872, 0.848], ["Al", 0.524, 0.1818, 0.9479], ["N", 0.3265, 0.1714, 0.6222], ["N", 0.479, 0.7424, 0.7673], ["Al", 0.1507, 0.3912, 0.7511], ["N", 0.6549, 0.3085, 0.625], ["Al", 0.3897, 0.3711, 0.8849], ["Al", 0.4744, 0.1474, 0.6371], ["O", 0.5782, 0.4269, 0.8876], ["Al", 0.0227, 0.4683, 0.88], ["Al", 0.9353, 0.8203, 0.8392], ["Al", 0.3825, 0.856, 0.9396], ["Al", 0.9586, 0.0664, 0.7469], ["Al", 0.3268, 0.7587, 0.7519], ["O", 0.3394, 0.6635, 0.6256], ["N", 0.5065, 0.4986, 0.6262], ["N", 0.3871, 0.8194, 0.7134], ["Al", 0.9642, 0.9481, 0.69], ["O", 0.0752, 0.9271, 0.8681], ["O", 0.6471, 0.9328, 0.8156], ["N", 0.8203, 0.1512, 0.6245], ["N", 0.1648, 0.8278, 0.6249], ["O", 0.1623, 0.6577, 0.6667], ["N", 0.352, 0.4282, 0.7416], ["Al", 0.237, 0.6278, 0.7023], ["N", 0.5453, 0.8873, 0.9168], ["O", 0.8394, 0.9666, 0.6652], ["O", 0.9766, 0.9275, 0.7268], ["N", 0.2459, 0.4695, 0.6836], ["N", 0.1858, 0.8223, 0.7653], ["N", 0.1093, 0.6697, 0.8822], ["Al", 0.1739, 0.0016, 0.6398], ["Al", 0.1342, 0.8406, 0.8934], ["Al", 0.6969, 0.5041, 0.7499], ["N", 0.9835, 0.0246, 0.825], ["O", 0.9004, 0.0414, 0.9236], ["O", 0.6371, 0.5072, 0.7132], ["Al", 0.8322, 0.356, 0.9429], ["Al", 0.8366, 0.0531, 0.8125], ["N", 0.0197, 0.3846, 0.9166], ["Al", 0.2987, 0.1423, 0.6895], ["N", 0.3355, 0.6716, 0.9568], ["Al", 0.6947, 0.9792, 0.6447], ["N", 0.3387, 0.0198, 0.6655], ["O", 0.6589, 0.5933, 0.7778], ["Al", 0.1545, 0.957, 0.745], ["N", 0.9428, 0.7794, 0.6737], ["O", 0.4401, 0.5523, 0.8721], ["Al", 0.7228, 0.2596, 0.8424], ["O", 0.1884, 0.8413, 0.9661], ["N", 0.1698, 0.5705, 0.7399], ["Al", 0.406, 0.2818, 0.8241], ["O", 0.4734, 0.9959, 0.619], ["N", 0.1662, 0.3343, 0.6275], ["Al", 0.62, 0.9267, 0.7754], ["Al", 0.5173, 0.6674, 0.6444], ["Al", 0.0351, 0.6111, 0.7589], ["N", 0.6222, 0.1813, 0.7048], ["Al", 0.5647, 0.8306, 0.6993], ["O", 0.818, 0.5132, 0.9226], ["Al", 0.8331, 0.3256, 0.6467], ["O", 0.8217, 0.0124, 0.7741], ["N", 0.3206, 0.8293, 0.8266], ["O", 0.845, 0.2241, 0.82], ["Al", 0.6186, 0.3512, 0.6929], ["Al", 0.9877, 0.1509, 0.6446], ["O", 0.0515, 0.7649, 0.8231], ["N", 0.1484, 0.1156, 0.7607], ["Al", 0.6739, 0.5331, 0.9433], ["N", 0.8358, 0.3868, 0.8676], ["Al", 0.3101, 0.4695, 0.8416], ["Al", 0.9715, 0.6656, 0.943], ["Al", 0.344, 0.2521, 0.7494], ["Al", 0.641, 0.5437, 0.816], ["Al", 0.2187, 0.892, 0.8045], ["Al", 0.1512, 0.5015, 0.9452], ["N", 0.8833, 0.5852, 0.7365], ["O", 0.1097, 0.3118, 0.7895], ["N", 0.3218, 0.9567, 0.9131], ["N", 0.0058, 0.9944, 0.6236], ["Al", 0.5241, 0.0316, 0.8967], ["Al", 0.8454, 0.8247, 0.6409], ["Al", 0.6829, 0.012, 0.945], ["Al", 0.6363, 0.6212, 0.8779], ["N", 0.4987, 0.5028, 0.9604]]}, "definitions": "The barrier for holes is the channel's valence edge less the insulator's, and that for electrons is the insulator's conduction edge less the channel's. By our own rule, the glass's valence edge passes over one filled level for every 20 anions, which in oxides usually puts it 0.2 to 0.7 eV under the highest, and with nitrogen can put it further. Its conduction edge passes over up to as many empty levels that are spread over fewer than ten atoms.", "run_times": ["r²SCAN and HSE06 on the channel's crystal (8 atoms): 8 s on 16 vCPUs (Intel Xeon).", "melt, quench and vibrations of the glass with PET-MAD, 6 runs (135 atoms): 2,981 to 3,969 s each on 4 vCPUs (AMD EPYC).", "r²SCAN relaxation of the glass in the DFT code, 6 runs (135 atoms): 101 to 313 s each on 16 vCPUs (AMD EPYC, Intel Xeon).", "levels of the glass in the DFT code, once with HSE06 and twice with dielectric-dependent PBE0, 6 runs (135 atoms): 125 to 267 s each on 16 vCPUs (AMD EPYC).", "melt and quench of the insulator on the channel with PET-MAD, 10 runs (310 atoms): 708 to 1,739 s each on 16 vCPUs (AMD EPYC, Intel Xeon).", "r²SCAN relaxation of the stack in the DFT code, 10 runs (406 atoms): 131 to 366 s each on 16 vCPUs (AMD EPYC, Intel Xeon)."]}